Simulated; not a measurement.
{"formula": "ZrSn2Cl8", "space_group": "C2/m", "property": "Bader charges", "method": {"name": "r²SCAN+rVV10, with Bader's analysis of the density", "program": "our DFT code", "known_error": "In our tests on over 100 crystals, our DFT code's and VASP's mean charges of an element differed by 0.01 e in the median, and by about 0.3 e at most, in perchlorates, where our DFT code's match a calculation with all the electrons."}, "notes": ["A Bader charge is not an oxidation state: in a salt it's usually smaller, and in an alloy it also counts how the atoms share the space.", "Our own script averages the atoms' charges, and gives any maximum of the density on a bond between two like atoms of a non-metal or metalloid to those atoms.", "The values leave out spin–orbit coupling.", "The remaining notes are on the crystal's structure and ground state.", "The gap of a halide in r²SCAN+rVV10 is typically 25 to 35% too narrow, by our tests."], "structure": {"cell": {"a": 11.725, "b": 8.885, "c": 6.185, "beta": 109.41}, "sites": [["Zr", "2a", 0, 0, 0], ["Sn", "4i", 0.3441, 0, 0.5725], ["Cl", "4i", 0.1208, 0, 0.7522], ["Cl", "4i", 0.4166, 0, 0.211], ["Cl", "8j", 0.1403, 0.1937, 0.243]], "relaxed_in": "r²SCAN+rVV10", "starting_structure": "a calculated one from the Alexandria database"}, "values": {"mean_charges_e": {"Zr": 2.44, "Sn": 1.4, "Cl": -0.65}, "mean_basin_volumes_Å3": {"Zr": 11.8, "Sn": 22.1, "Cl": 30.8}}, "ground_state": {"method": "r²SCAN+rVV10", "program": "our DFT code", "energy_above_hull_meV_per_atom": 34, "magnetic_order": "none"}, "run_times": {"this_property": ["Our DFT code, r²SCAN+rVV10 single point with Bader charges (11 atoms, 147 k-points): 7 s on 16 vCPUs (AMD EPYC)."]}}